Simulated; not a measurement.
{"formula": "Cu2CdGeSeS3", "space_group": "Cm", "property": "quasiparticle band gap", "method": {"name": "G₀W₀ from r²SCAN with the DFT code's correction for the incomplete basis, without phonons or spin–orbit coupling, but for the values that name the coupling", "program": "The DFT code, with the basis correction from", "known_error": "In our tests on 40 compounds of Cu, G₀W₀ from r²SCAN with the basis correction and the self-energy's diagonal alone missed 26 measured band gaps by 0.3 eV on average (by 14% in the median) and by 0.8 at worst, and was too wide in 6 and too narrow in 20. It lay from 0.19 eV below to 0.78 eV above the 14 measured optical gaps, which excitons can lower, and differed from them by 7% in the median. Spin–orbit coupling was included in those tests."}, "notes": ["For the gap with spin–orbit coupling, each band edge is moved as the coupling moves it in r²SCAN."], "structure": {"cell": {"a": 7.872, "b": 7.862, "c": 6.581, "beta": 126.17}, "sites": [["Cu", "4b", 0, 0.2353, 0], ["Cd", "2a", 0.4909, 0, 0.4775], ["Ge", "2a", 0.9838, 0, 0.4829], ["Se", "2a", 0.3571, 0, 0.762], ["S", "2a", 0.8914, 0, 0.7488], ["S", "4b", 0.3561, 0.2743, 0.2184]], "relaxed_in": "r²SCAN", "starting_structure": "a calculated one from the Open Quantum Materials Database"}, "values": {"band_gap_eV": 1.35, "gap_type": "direct", "valence_top_at": "Γ", "conduction_bottom_at": "Γ", "least_direct_gap_eV": 1.35, "numerical_error_eV": 0.26, "quasiparticle_weight_at_valence_top": 0.69, "quasiparticle_weight_at_conduction_bottom": 0.75, "gap_between_the_same_states_in_r²SCAN_eV": 0.61, "gap_between_the_same_states_with_bare_exchange_eV": 9.1, "band_gap_with_spin_orbit_eV": 1.35, "least_direct_gap_with_spin_orbit_eV": 1.35}, "ground_state": {"method": "r²SCAN", "program": "dft", "energy_above_hull_meV_per_atom": 14, "band_gap_eV": 0.61, "magnetic_order": "none"}, "notes_on_the_results": {"notes": ["On 75 k-points, with the screening and the empty bands cut off at 100 eV, G₀W₀'s gap is an unconverged 0.94 eV between the final edge states. Extrapolating the mesh, from 32 and 75 points, changes that by +0.07 eV. The DFT code's own correction for the incomplete basis, taken from two further runs on that finer mesh, one without it and one with it and with the program's own choice of bands and screening cutoff, changes it by +0.35 eV. The numerical error is about ±0.26 eV, mostly from the basis. The basis's share of that error isn't measured for this crystal, but is taken as 40% of the correction, and at least 0.25 eV.", "The compact d levels of Cu converge very slowly with the basis in GW, so where they form a band edge, the gap rests on the DFT code's correction for that basis, and may be off by a few tenths of an eV.", "Spin–orbit coupling changes r²SCAN's gap by under 0.02 eV.", "As is usual, this G₀W₀ takes only the self-energy's diagonal, and linearises the quasiparticle equation. The weights Z are from the runs without the basis correction.", "The DFT code gives the quasiparticle levels and their correction for the basis, and our own scripts extrapolate them in k-points and interpolate them onto a denser mesh of k-points."]}, "run_times": {"this_property": ["G₀W₀@r²SCAN quasiparticle energies with their ground state (8 atoms, 32 k-points, 426 bands, 100 eV screening cutoff): 40 s on 4 vCPUs (AMD EPYC).", "G₀W₀@r²SCAN quasiparticle energies with their ground state (8 atoms, 75 k-points, 426 bands, 100 eV screening cutoff): 37 s on 16 vCPUs (AMD EPYC).", "r²SCAN single point with band energies, 2 runs (8 atoms, 128 k-points): 15 s (bands at 1 k-point) and 21 s (bands at 29 k-points) on 4 vCPUs (AMD EPYC).", "G₀W₀@r²SCAN quasiparticle energies without the basis correction, with their ground state (8 atoms, 75 k-points, 426 bands, 100 eV screening cutoff): 85 s on 4 vCPUs (Intel Xeon).", "G₀W₀@r²SCAN quasiparticle energies with the basis correction, with their ground state (8 atoms, 75 k-points, 277 bands, 100 eV screening cutoff): 91 s on 4 vCPUs (Intel Xeon).", "r²SCAN+SOC single point with band energies (8 atoms, 100 k-points, with a search for the band edges over many further k-points): 20 s on 16 vCPUs (AMD EPYC).", "Together these used 32 vCPU-minutes."]}}